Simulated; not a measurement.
{"formula": "PrBO3", "space_group": "Pnma", "property": "refractive index and optical absorption", "method": {"name": "r²SCAN by independent particles, moved to HSE06's gap, without excitons, local fields, phonons or spin–orbit coupling", "program": "our DFT code"}, "notes": ["The 4f electrons of Pr are held in the core, so every transition from or to them is missing, and the real crystal can absorb light below these onsets.", "The onsets share the error of HSE06's gap. In our tests on 19 crystals other than halides to which it gave over 6 eV, HSE06 missed the measured gap, mostly an edge of absorption, by 0.65 eV on average, and was usually too narrow.", "Coordinates of k are in the reciprocal axes of the conventional cell.", "The remaining notes are on the crystal's structure and ground state.", "Pr is calculated as trivalent, with its 4f electrons held in the core, so their moment and levels are left out. Its PAW file is pslibrary's, regenerated with an added f projector that was set by agreement with VASP.", "The gap in r²SCAN is usually too narrow, but the 4f levels that are left out, above all Pr's and Tb's, can really lie inside a wide gap, and make the real one narrower still."], "caution": "The crystal's structure or ground state is in some doubt; see the notes after the results.", "structure": {"cell": {"a": 5.799, "b": 5.074, "c": 8.178}, "sites": [["Pr", "4c", 0.2428, 0.25, 0.0846], ["B", "4c", 0.0837, 0.25, 0.7384], ["O", "4c", 0.0992, 0.25, 0.5717], ["O", "8d", 0.0878, 0.0167, 0.8234]], "relaxed_in": "r²SCAN", "starting_structure": "a calculated one from the Materials Project"}, "values": {"refractive_index_at_long_wavelengths": 1.84, "electronic_permittivity": 3.39, "refractive_index_at_589_nm": 1.86, "refractive_index_at_589_nm_by_polarisation": {"along a": 1.81, "along b": 1.89, "along c": 1.89}, "birefringence_at_long_wavelengths": 0.071, "birefringence_at_589_nm": 0.075, "abbe_number": 56, "onset_of_direct_absorption_at_1_per_μm_eV": 6.56, "onset_above_band_gap_eV": 0.21, "onset_of_direct_absorption_at_10_per_μm_eV": 7.46, "direct_absorption_at_589_nm_per_μm": 0, "efficiency_of_an_ideal_solar_cell_0.5_μm_thick_by_direct_absorption_percent": 0.0}, "ground_state": {"method": "r²SCAN", "program": "our DFT code", "energy_above_hull_meV_per_atom": 0, "magnetic_order_without_4f_moments": "none"}, "notes_on_the_results": {"notes": ["Every transition is moved up by 1.14 eV, which makes the least direct gap 6.34 eV, as in HSE06. That is also its band gap.", "The transition across r²SCAN's least direct gap, at a point near k = (0.31, 0, 0), is forbidden or nearly so: its Kane energy 2|p|²/m is under 0.01 eV. The first transition at that point whose mean Kane energy is 1 eV or more lies 1.48 eV higher.", "Some polarisation reaches 1 per μm at 6.42 eV, and at 7.10 eV all of them do, a spread of 0.67 eV. By axis, it is first reached at 6.94 eV along a, 6.42 eV along b and 7.10 eV along c.", "Up to 13 eV, the mean ε₂, smoothed, has a peak of 6.1 at 10.1 eV.", "The remaining notes are on the crystal's structure and ground state.", "Only estimates put some other structures of this formula higher, so one may still be lower. They rest on stored DFT results in VASP's r²SCAN, shifted by a fit to the scale of our DFT code's r²SCAN. Only the shift depends on structures that a learned potential relaxed."], "on_the_method": {"known_error": "We have no test with 4f electrons held in the core, and in our tests on 54 other crystals with direct gaps over 1.2 eV, it missed the refractive index measured below the gap by 3% on average."}}, "run_times": {"this_property": ["Our DFT code, HSE06 single point with band energies (20 atoms, 24 k-points, bands at 3 k-points): 49 s on 16 vCPUs (Intel Xeon).", "Our DFT code, r²SCAN single point with independent-particle optics, 2 runs (20 atoms, 72 k-points): 14 s (1 k-point for the optics, 56 empty bands) and 6.0 min (75 empty bands) on 4 vCPUs (AMD EPYC).", "Together these used 38 vCPU-minutes."]}}